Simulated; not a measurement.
{"step": "Hf(N(CH3)2)(NH3)* → Hf(N(CH3)2)(NH2)* + H*", "face": "HfN(100)", "about": "Part of a network of reactions for the thermal atomic layer deposition of HfN on itself. The slab was cut from the crystal at rev-vdW-DF2's lattice (a = 4.529 Å), and is 6.9 Å thick, with its lowest 50% of atoms held and Hf and N outermost. In rev-vdW-DF2 it had the lowest surface energy of 6 endings with the film's own formula, of 6 low-index faces that aren't polar, each in its smallest cell. In rev-vdW-DF2's tests of this slab with Cl, CO and an adatom, a finer k-mesh than the energies' moved an energy of adsorption by up to 0.02 eV (1.1%), a wider cell (where the site was the same) by 0.01 eV (0.6%), and more held layers by 0.07 eV (3.0%), where the percentages are of those energies' mean size. Its low work function can bring the program's warning of density in the vacuum, but 7.5 Å more vacuum moved the energies of NH₃, NH₂ and Br by at most 0.001 eV (0.1% of their binding). Vibrations are taken on a rigid slab, so by the reduced mass the stretch of a bond to one of its N, other than H's, can be a quarter or more too low.", "method": "Plane-wave PAW DFT in our DFT code. rev-vdW-DF2 made the structures and vibrations, from starts that learned potentials proposed, and r²SCAN+rVV10, optB88-vdW and RPBE are single points on those structures. optB88-vdW is close kin to rev-vdW-DF2, so their agreement shows little, and RPBE has no dispersion, so it binds large fragments too weakly. A star marks what is adsorbed. Each fragment is alone in its cell on a clean face, where a film that grows is crowded and rough. Energies are electronic, with no zero-point energy unless they say so. The slab is Hf40N40, with its lowest 40 atoms held, in a cell of 1.03 nm² by 25 Å, with a dipole correction. Its k-mesh is 2×2 shifted for structures and 3×3 for energies, which are extrapolated from a Gaussian smearing of 0.2 eV. Each energy had a search for lower electronic states. rev-vdW-DF2's also tested for a magnet, and the other methods have spin only where it found one. Wavenumbers are with the slab held still, so by the reduced mass the stretch of a bond to one of its atoms is too low, by up to about half where that atom is much the lighter. Reactants and products are each at their lowest found, and apart, from runs that aren't among those timed here. Atoms count as bonded within 1.22 times the sum of their covalent radii plus 0.1 Å, and hollows of different stacking aren't told apart.", "search": "The learned potential PET-MAD began 18 scans and 40 guesses with the bonds half made, and refined the lowest, which it also tried at 24 other places. Another learned potential climbed from 32 copies of the lowest tops. DFT tried 2 of the lowest paths, and a lower one may exist. Moves between sites and conformers are taken to be faster than the step. One calculator jumped between all these structures, which is the likely cause of any warning on its trajectory's energy.", "known_errors": ["Against 15 barriers of small molecules on Ru, Rh, Ir and NiAl, derived from measurements (three are those of functionals that match molecular beams, one of them RPBE), the mean absolute error was 0.41 eV (46% of the mean size) in rev-vdW-DF2, 0.50 (55%) in r²SCAN+rVV10, 0.35 (39%) in optB88-vdW and 0.16 (18%) in RPBE. On average rev-vdW-DF2 put the 7 from the gas 0.56 eV (77%) too low, the 5 splittings on the surface 0.29 eV (31%) too low and the 3 recombinations 0.28 eV (22%) too high. In rev-vdW-DF2, 29 differences between them of over 0.2 eV (0.87 on average) were 58% off, and 86% had the right sign. So rev-vdW-DF2 missed our pass mark (0.2 eV and 25%, with differences under 50% off and 85% right in sign). RPBE met it. Trends between faces are barely tested. No measured case had a halogen, a precursor or a large ligand, or was on Mo or a silicide.", "In all 26 whole reactions that were checked against tabulated enthalpies (of metal halides, carbonyls and RuO₄), all four methods put the way from the gaseous precursor to the film too far uphill, by a mean 1.6 to 1.9 eV a molecule (47% to 57% of the mean size). Their spread doesn't show this error, and how it's shared among the steps is unknown.", "A random 162 steps were searched again on PET-MAD alone, about three times as hard and from another seed. In rev-vdW-DF2 its top was over 0.1 eV lower (about 14% of a typical barrier) in 24, and that much higher in 11. Only 10 of the lower ones were converged saddles that lead to the products, and those were at most 0.5 eV lower.", "As a test of the program alone, VASP made r²SCAN+rVV10 single points on the same structures for 1099 steps of smaller fragments without spin. Its barriers differed from our DFT code's by a mean 0.004 eV (0.6% of their mean size), and by at most 0.03."], "outcome": "The top is a saddle that was converged on DFT's forces, with a negative curvature along its mode. DFT relaxations from its two sides gave the structures before and after it. Those could stop at 0.05 eV/Å, so either may be a shelf and no true minimum.", "top_above_the_reactants_eV": {"rev-vdW-DF2": 0.25, "r²SCAN+rVV10": 0.19, "optB88-vdW": 0.23, "RPBE": 0.26, "range": "0.07 eV, 30% of their mean size (0.06 eV without RPBE)"}, "reaction_energy_eV": {"rev-vdW-DF2": -1.74, "r²SCAN+rVV10": -2.05, "optB88-vdW": -1.89, "RPBE": -1.62, "range": "0.43 eV, 24% of their mean size (0.31 eV without RPBE)", "signs": "agree"}, "rates": {"about": "By transition-state theory, at kT/h over the highest in free energy of the top and the two sides, with no tunnelling, diffusion or count of equivalent paths. Where two fragments meet, a constant is per site, and is to be multiplied by both coverages. The adsorbate's atoms vibrate harmonically on a rigid slab, with imaginary modes and those under 50 cm⁻¹ raised to that, which understates the entropy of what is loosely bound.", "°C": [200, 300, 400], "forward": {"rev-vdW-DF2_zero_point_change_to_the_top_eV": -0.16, "rev-vdW-DF2_prefactor_over_the_top_at_300_°C_per_s": "9.9e+11", "log10_rate_constant_per_s": {"rev-vdW-DF2": [11.0, 11.2, 11.3], "r²SCAN+rVV10": [11.6, 11.7, 11.8], "optB88-vdW": [11.2, 11.4, 11.5], "RPBE": [10.9, 11.1, 11.3], "range": [0.7, 0.6, 0.5], "range_without_RPBE": [0.6, 0.5, 0.5]}}, "backward": {"rev-vdW-DF2_zero_point_change_to_the_top_eV": -0.02, "rev-vdW-DF2_prefactor_over_the_top_at_300_°C_per_s": "3.4e+13", "log10_rate_constant_per_s": {"rev-vdW-DF2": [-7.5, -3.8, -1.2], "r²SCAN+rVV10": [-10.2, -6.0, -3.1], "optB88-vdW": [-8.9, -5.0, -2.2], "RPBE": [-6.3, -2.8, -0.4], "range": [3.9, 3.2, 2.7], "range_without_RPBE": [2.7, 2.2, 1.9]}}}, "in_rev-vdW-DF2": {"apart": {"Hf(N(CH3)2)(NH3)*": "Hf to 4 Hf and 1 N; N to 1 Hf", "Hf(N(CH3)2)(NH2)*": "Hf to 4 Hf and 1 N; N to 1 Hf (×2)", "H*": "H to 1 Hf"}, "along_the_path": {"before": {"eV_against_the_top_on_the_structures_mesh": -0.24, "parting_N11–H12_Å": 1.04, "bonded": "Hf to 4 Hf and 1 N; N to 1 Hf"}, "top": {"eV_against_the_top_on_the_structures_mesh": 0.0, "parting_N11–H12_Å": 1.29, "bonded": "Hf to 4 Hf and 1 N; N to 1 Hf"}, "after": {"eV_against_the_top_on_the_structures_mesh": -1.79, "parting_N11–H12_Å": 2.91, "bonded": "Hf to 4 Hf and 1 N; N to 1 Hf; H to 1 Hf"}}, "at_the_top": {"bonds_to_the_slab_Å": {"Hf1–N(s)": [2.16], "Hf1–Hf(s)": [3.12, 3.14, 3.14, 3.16], "N6–Hf(s)": [2.28]}, "own_bonds_Å": {"Hf1–N6": 2.24, "C2–N6": 1.47, "N6–C7": 1.47, "Hf1–N11": 2.18, "Hf1–H12": 2.14, "N11–H12": 1.29}, "bader_charge_e": -0.14, "bader_charges_e": {"Hf1": 1.09, "C2": 0.29, "N6": -1.23, "C7": 0.29, "N11": -1.17}, "work_function_eV": {"clean": 2.87, "with_it": 2.55}, "d_band_centre_of_the_bonded_atoms_when_clean_eV": 1.44, "largest_move_of_a_slab_atom_Å": 0.14, "wavenumbers_cm-1": "1206i 42 76 83 91 120 136 144 163 226 242 252 259 306 382 385 466 475 736 885 1023 1057 1072 1097 1112 1195 1294 1363 1387 1409 1424 1434 1448 1489 2797 2803 2874 2878 2983 2989 3348 3446", "structure_Å": "Hf1 0.00 0.00 2.11; C2 -3.01 0.19 2.93; H3 -2.87 0.16 4.03; H4 -4.03 0.61 2.76; H5 -2.99 -0.84 2.54; N6 -1.99 1.01 2.27; C7 -1.95 2.33 2.93; H8 -2.90 2.88 2.77; H9 -1.83 2.23 4.03; H10 -1.12 2.93 2.54; N11 1.34 -0.72 3.66; H12 1.87 -0.95 2.51; H13 1.29 -1.65 4.09; H14 2.05 -0.17 4.15; Hf(s) 1.03 2.09 -0.03; Hf(s) 2.05 -1.01 -0.02; Hf(s) -2.06 1.05 -0.01; Hf(s) -1.05 -2.05 -0.03; N(s) -0.02 0.03 -0.05"}}, "run_times": ["a search for a fragment's poses with the learned potential PET-MAD (94 atoms): 937 s on 16 vCPUs (Intel Xeon).", "a search for a step's saddles with the learned potential PET-MAD (94 atoms): 1,823 s on 16 vCPUs (AMD EPYC).", "rev-vdW-DF2 search for a saddle and its ends in our DFT code, with the learned potential PET-MAD choosing the steps (94 atoms): 2,050 s on 16 vCPUs (Intel Xeon).", "rev-vdW-DF2 relaxation of a slab in our DFT code (80 atoms): 41 s on 16 vCPUs (AMD EPYC).", "rev-vdW-DF2 single point on a slab in our DFT code, with a search for lower electronic states, 3 runs (80 to 94 atoms): 50 to 641 s each on 16 vCPUs (AMD EPYC, Intel Xeon).", "r²SCAN+rVV10 single point on a slab in our DFT code, with a search for lower electronic states, 2 runs (80 to 94 atoms): 185 to 484 s each on 16 vCPUs (AMD EPYC, Intel Xeon).", "optB88-vdW single point on a slab in our DFT code, with a search for lower electronic states, 2 runs (80 to 94 atoms): 68 to 92 s each on 16 vCPUs (AMD EPYC, Intel Xeon).", "RPBE single point on a slab in our DFT code, with a search for lower electronic states, 2 runs (80 to 94 atoms): 60 to 71 s each on 16 vCPUs (AMD EPYC).", "searches for saddles and their ends with a learned potential, and not DFT (94 atoms): 17 s on one shared H100.", "rev-vdW-DF2 force constants of an adsorbate by finite differences in our DFT code, 3 runs (94 atoms): 507 to 1,525 s each on 16 vCPUs (AMD EPYC, Intel Xeon)."]}